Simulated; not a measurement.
{"formula": "LuBi2O4I", "space_group": "P4/mmm", "property": "Seebeck coefficient against doping and temperature", "of": {"carriers": "holes"}, "method": {"name": "Boltzmann equation at a constant relaxation time, on r²SCAN's bands with spin–orbit coupling", "program": "The DFT code and BoltzTraP2 26.3.1", "known_error": "In our only tests with gaps over 1 eV in r²SCAN, on three oxides and TiCoSb, whose gaps reach 2.2 eV, it fell short of all 14 measured coefficients, typically by a third."}, "notes": ["BoltzTraP2 interpolated the bands from 254 k-points that symmetry leaves distinct, and misses further points near the edges by about 1 meV.", "Each mass is that of one parabolic band with as many holes and the same conductivity or Seebeck coefficient.", "While one sign of carrier conducts, the coefficient depends on how the relaxation time changes with energy, and not on its length. The second set of values has scattering in proportion to the density of states, which in doped crystals missed measurements by more, nearly always falling short, and sometimes had the wrong sign.", "The highest power factor is sought among the dopings of 10¹⁷ to 10²¹ per cm³ that give the coefficient the carriers' own sign, and leave the Fermi level within 0.5 eV of the gap.", "Doping only moves the Fermi level in the static crystal's bands, which is crude at 10²¹ per cm³. Phonon drag and polarons are left out, and whether the crystal can be so doped or so heated isn't calculated.", "The remaining notes are on the crystal's structure and ground state.", "The gap in r²SCAN is typically 20 to 30% too narrow, by our tests.", "With spin–orbit coupling a gap in r²SCAN is usually too narrow, so it needn't be nearer the real one than the gap without."], "caution": "Some of these results are doubtful; see the notes after them.", "values": {"net_doping_per_cm3": [1e+18, 1e+19, 1e+20, 1e+21], "seebeck_coefficient_microvolt_per_K": {"300 K": [611, 413, 216, 52], "600 K": [679, 481, 284, 105], "900 K": [724, 527, 330, 144]}, "seebeck_coefficient_with_scattering_by_density_of_states_microvolt_per_K": {"300 K": [594, 396, 199, 24], "600 K": [650, 452, 253, 64], "900 K": [657, 491, 293, 106]}, "seebeck_coefficient_by_axis_microvolt_per_K": {"a": {"300 K": [611, 413, 216, 51], "600 K": [678, 480, 282, 101], "900 K": [720, 523, 326, 139]}, "c": {"300 K": [743, 550, 372, 220], "600 K": [935, 736, 534, 294], "900 K": [904, 722, 520, 292]}}, "conductivity_over_relaxation_time_1e18_per_ohm_m_s": {"300 K": [0.037, 0.37, 3.6, 29], "600 K": [0.032, 0.32, 3.1, 26], "900 K": [0.027, 0.27, 2.7, 23]}, "conductivity_over_relaxation_time_by_axis_1e18_per_ohm_m_s": {"a": {"300 K": [0.056, 0.55, 5.4, 43], "600 K": [0.048, 0.48, 4.7, 38], "900 K": [0.04, 0.4, 4.0, 34]}, "c": {"300 K": [0.00012, 0.0012, 0.013, 0.57], "600 K": [0.00061, 0.0061, 0.067, 1.5], "900 K": [0.0015, 0.015, 0.16, 2.4]}}, "undoped_seebeck_coefficient_microvolt_per_K": {"900 K": -354}, "undoped_seebeck_coefficient_with_scattering_by_density_of_states_microvolt_per_K": {"900 K": -740}, "undoped_seebeck_coefficient_by_axis_microvolt_per_K": {"a": {"900 K": -290}, "c": {"900 K": -752}}, "undoped_conductivity_over_relaxation_time_1e18_per_ohm_m_s": {"900 K": 0.0018}, "undoped_conductivity_over_relaxation_time_by_axis_1e18_per_ohm_m_s": {"a": {"900 K": 0.0024}, "c": {"900 K": 0.00075}}, "undoped_carriers_of_each_sign_per_cm3": {"900 K": 1.7e+16}, "fermi_level_below_the_valence_band_top_eV": {"300 K": [-0.13, -0.07, 0.0, 0.13], "600 K": [-0.31, -0.19, -0.06, 0.11], "900 K": [-0.5, -0.32, -0.14, 0.08]}, "conductivity_mass_in_electron_masses": {"300 K": [0.76, 0.76, 0.78, 0.97], "600 K": [0.88, 0.88, 0.9, 1.1], "900 K": [1.0, 1.0, 1.0, 1.2]}, "seebeck_mass_in_electron_masses": {"300 K": [2.5, 2.5, 2.4, 1.8], "600 K": [2.1, 2.1, 2.1, 1.9], "900 K": [2.0, 2.0, 2.0, 1.9]}, "highest_power_factor_over_relaxation_time_1e10_W_per_m_K2_s": {"300 K": 18, "600 K": 34, "900 K": 50}, "doping_at_that_power_factor_per_cm3": {"300 K": 2e+20, "600 K": 4e+20, "900 K": 7e+20}, "seebeck_coefficient_at_that_power_factor_microvolt_per_K": {"300 K": 171, "600 K": 170, "900 K": 170}, "gap_of_these_bands_eV": 1.38}, "structure": {"cell": {"a": 3.879, "c": 9.668}, "sites": [["Lu", "1a", 0, 0, 0], ["Bi", "2h", 0.5, 0.5, 0.2528], ["O", "4i", 0, 0.5, 0.1384], ["I", "1b", 0, 0, 0.5]], "relaxed_in": "r²SCAN", "starting_structure": "a measured one from the Crystallography Open Database"}, "ground_state": {"method": "r²SCAN", "program": "dft", "energy_above_hull_meV_per_atom": 0, "magnetic_order": "none"}, "notes_on_the_results": {"notes": ["The bands have a gap of 1.38 eV, against a gap of 1.81 eV without spin–orbit coupling.", "Within 0.3 eV of their top, the valence bands have maxima at X (2 valleys) and at Γ (one valley, 0.23 eV lower). Valleys with a barrier of under 15 meV between them count as one.", "At 900 K and light doping, the undoped crystal's own electrons and holes shrink the second set's values, which then hang on the gap.", "The undoped values hang on the gap, and the coefficient above all on the assumption that electrons and holes have the same relaxation time. At 900 K they hold only for a perfect crystal, since a real one's defects can outnumber so few carriers. At 900 K the coefficient can be tens of μV/K off, since the sums count no state over 18 kT from the Fermi level. At 300 and 600 K the gap is too wide for the sums to give them.", "The values without an axis are for grains of all orientations side by side. It can conduct under 5% as well along c as it does at best, so the coefficient there is of little use, and a few carriers of the other sign can set it."]}, "run_times": {"this_property": ["r²SCAN+SOC single point with band energies, 3 runs (8 atoms, 72 k-points): from 15 s (bands at 40 k-points) to 26 s (bands at 146 k-points) on 16 vCPUs (Intel Xeon), summing to 67 s.", "BoltzTraP2, band interpolation and Boltzmann transport (8 atoms, 5 bands, 254 irreducible k-points): 4 s on 4 vCPUs (AMD EPYC).", "BoltzTraP2, band interpolation and search for valleys (8 atoms, 5 bands, 254 irreducible k-points): 2 s on 4 vCPUs (AMD EPYC).", "Together these used 18 vCPU-minutes."]}}